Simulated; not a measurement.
{"formula": "Sb3Se2", "space_group": "R-3m", "property": "optical response and colour of a metal", "method": {"name": "r²SCAN+rVV10", "program": "dft", "known_error": "In our tests on 21 metals, its reflectance near 633 nm missed the measured one by 4 percentage points in the median, but by 19 to 28 in copper, TiN and AuAl₂, and in an earlier test by 38 in VN."}, "notes": ["The spectrum is that of independent particles, without local fields or spin–orbit coupling. The free electrons' damping isn't calculated, but taken as 0.1 eV. The transitions between bands are smeared by 0.1 eV, and their lifetimes, which would smooth peaks and dips, are left out.", "A reflectance is a flat surface's at normal incidence, and the colour is that of its mirror reflection in daylight. They and ε are means over polarisations. The film is free-standing and has that mean ε, and the sunlight is AM1.5G. The sphere is far smaller than the wavelength, and a value for a range is a mean over photon energy.", "Local fields would change ε most for light polarised perpendicular to its layers.", "The lowest plasmon is taken as the first energy at which ε₁ rises through zero with an ε₂ under 2, or under 5 if that zero is sharp. The strongest peak of energy loss can lie far higher. Over 8 eV ε₁ often grazes zero, so the plasmon can be many eV wide, and another zero could have counted. Its energy hasn't been tested against measurement."], "structure": {"cell": {"a": 4.086, "c": 28.74}, "sites": [["Sb", "3a", 0, 0, 0], ["Sb", "6c", 0, 0, 0.1949], ["Se", "6c", 0, 0, 0.3903]], "relaxed_in": "r²SCAN+rVV10", "starting_structure": "a calculated one from the Alexandria database"}, "values": {"unscreened_plasma_energy_of_free_electrons_eV": 4.14, "polarisation_of_plasmon_and_onset": "none, as they are those of the mean ε", "lowest_plasmon_eV": 17.18, "interband_onset_eV": null, "reflectance_percent": {"450 nm": 62, "550 nm": 61, "633 nm": 53, "650 nm": 51}, "permittivity_at_633_nm": {"ε1": 25, "ε2": 24}, "interband_ε2": {"0.5 eV": 42, "0.75 eV": 15, "1 eV": 14, "1.25 eV": 14, "1.5 eV": 13, "2 eV": 26, "3 eV": 22, "5 eV": 4.6}, "colour_CIELAB": {"L*": 82, "a*": -5, "b*": -2, "C*": 5}, "sunlight_absorbed_by_an_opaque_piece_percent": 45, "daylight_through_a_10_nm_film_percent": 11, "width_of_hyperbolic_range_eV": 0.0, "absorption_of_a_small_sphere_in_water_um2_per_um3": {"400 to 700 nm": 8.2, "700 to 1350 nm": 5.4}, "mean_interband_ε2_from_800_to_2500_nm": 17}, "ground_state": {"method": "r²SCAN+rVV10", "program": "dft", "energy_above_hull_meV_per_atom": 68, "magnetic_order": "none"}, "notes_on_the_results": {"notes": ["The free electrons' plasma energy is 4.14 eV (4.1 across c and 4.2 along c). The mean ε₁ first rises through zero at 0.99 eV, but with an ε₂ of 15 that is too damped to count as a plasmon. The lowest zero that is sharp, or has little loss, is the plasmon at 17.18 eV.", "Up to 8 eV, the mean ε₂ of the transitions between bands has a local peak of 41 at 2.3 eV. It is already over 1 at 0.3 eV, the lowest energy that is looked at, so no onset is given. A clear window, in which it stays under 1 just above the plasmon, is looked for only where the plasmon lies under 5 eV.", "Between 0.5 and 5 eV, a small sphere of it in water absorbs with its most prominent peak at 1.06 eV, where its cross-section for each volume is 6.8 μm² per μm³ and ε is 1.8 + 12i for the polarisation that absorbs most. By 5 eV that cross-section has risen further, to 100. The sphere's plasmon needs ε₁ near −3.5 and a small ε₂.", "From 2.36 eV to 2.52 eV, ε₁ is negative for one polarisation and positive for another, and that is the widest of several such stretches. But to count as hyperbolic it has to be larger in size than ε₂ in both, and no such range is 0.05 eV wide. Within that stretch it comes nearest at 2.44 eV, where ε is −3.7 + 33i across c and 5.2 + 45i along c."]}, "run_times": {"this_property": ["r²SCAN+rVV10 single point with independent-particle optics (5 atoms, 512 k-points, 39 empty bands): 7.7 min on 4 vCPUs (AMD EPYC)."]}}